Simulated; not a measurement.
{"formula": "Mg2ZrRh3", "space_group": "P-3m1", "property": "relaxed structure and formation energy", "method": {"name": "r²SCAN", "program": "dft", "known_error": "On alloys and other crystals with few anions or none in our tests, it missed measured formation enthalpies by 0.05 eV per atom and volumes by 1.5% on average. Its competing phases and elements may have used one too. Put on one zero, their energies agreed within 0.13 meV per atom in nine of ten, but about one magnetic run in fifty ended in another state."}, "notes": ["A learned potential took the relaxation's first steps, and DFT finished it. No distortion of lower symmetry was looked for, except any that an order of spins or orbitals brings, so the crystal may be unstable against one.", "The hull is built from a list of measured and predicted phases of these elements, in the same method. Most of those were relaxed by a learned potential and then loosely by DFT, which in a few left the potential's cell as it was.", "In our tests the cohesive energies of 22 transition metals missed by 0.4 eV per atom on average, and a compound carries its elements' errors in proportion.", "The states at the Fermi level are averaged over about 0.1 eV.", "A label such as Rh1 counts that element's sites, in the structure's order.", "The formation energy is relative to hcp Mg, ω-Zr (lower in r²SCAN than its usual form) and fcc Rh."], "values": {"formation_energy_eV_per_atom": -0.761, "energy_above_hull_meV_per_atom": 0, "cohesive_energy_eV_per_atom": 5.0, "band_gap_eV": 0.0, "states_at_fermi_level_per_eV_per_atom": 0.25, "unenhanced_sommerfeld_coefficient_mJ_per_K2_per_mol_of_atoms": 0.6, "density_g_per_cm3": 7.93, "volume_Å3_per_atom": 15.66, "magnetic_order": "none", "dimensions_of_bonding": 3, "is_polar": false, "nearest_neighbours_Å": {"Mg–Rh": 2.67, "Zr–Rh": 2.71}, "neighbours": {"Mg": "8 Rh (1 at 2.67, 3 at 2.72 and 4 at 2.76 Å), 3 Mg at 3.09 Å and 3 Zr at 3.18 Å", "Zr": "8 Rh (2 at 2.71 and 6 at 2.73 Å) and 6 Mg at 3.18 Å", "Rh1": "2 Zr at 2.71 Å, 6 Mg at 2.72 Å and 6 Rh at 3.16 Å", "Rh2": "5 Mg (1 at 2.67 and 4 at 2.76 Å), 3 Zr at 2.73 Å and 6 Rh (3 at 3.14 and 3 at 3.16 Å)"}, "lowest_mixture_of_other_formulas": [{"formula": "Mg3ZrRh4", "space_group": "P4/mmm", "share_of_atoms": 0.667, "formation_energy_eV_per_atom": -0.708, "structure_is_from": "OQMD"}, {"formula": "MgZrRh2", "space_group": "Fm-3m", "share_of_atoms": 0.333, "formation_energy_eV_per_atom": -0.85, "structure_is_from": "the Materials Project"}], "energy_above_that_mixture_meV_per_atom": -5}, "structure": {"cell": {"a": 4.47, "c": 5.429}, "sites": [["Mg", "2d", "1/3", "2/3", 0.3436], ["Zr", "1a", 0, 0, 0], ["Rh", "1b", 0, 0, 0.5], ["Rh", "2d", "1/3", "2/3", 0.8345]], "relaxed_in": "r²SCAN", "before_relaxation": {"source": "a guess, made by putting other elements into another crystal's structure, and relaxing or resizing it with learned potentials", "space_group": "P-3m1", "cell": {"a": 4.451, "c": 5.436}, "sites": [["Mg", "2d", "1/3", "2/3", 0.3457], ["Zr", "1a", 0, 0, 0], ["Rh", "1b", 0, 0, 0.5], ["Rh", "2d", "1/3", "2/3", 0.8385]]}}, "notes_on_the_results": {"notes": ["Another structure of this formula, one from Alexandria in space group P-3m1 too, lies 4 meV per atom above the crystal, which counts as a tie, and has nearly the same volume.", "The relaxed crystal is itself among the listed phases, one built by analogy with a form of ScMg₂Rh₃.", "No lower state came from starting with parallel spins."]}, "run_times": {"relaxation_and_ground_state": ["The learned potential PET-MAD, first guess at the structure, which DFT may not use (6 atoms): 10 s on 4 vCPUs (AMD EPYC).", "r²SCAN single point, 5 runs (6 atoms): from 9 s (5×5×5 k-mesh, spin-polarised) to 13 s (448 k-points, spin-polarised, light settings) on 4 vCPUs (AMD EPYC), summing to 53 s.", "r²SCAN relaxation (6 atoms, 525 k-points, 5 steps): 11 s on 4 vCPUs (AMD EPYC).", "r²SCAN single point with band energies (6 atoms, 525 k-points, bands at 231 k-points): 20 s on 4 vCPUs (AMD EPYC).", "Together these used 6.3 vCPU-minutes."]}}